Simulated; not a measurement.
{"material": "amorphous SiO₂/largely crystalline HfO₂ with an oxide layer of 75% Sc and 25% C", "family": "dipole layers between amorphous silica and largely crystalline hafnia", "design": {"dopant": "Sc", "codopant": "C", "share": 25}, "added_cations_1e14_per_cm2": {"C": 1.81, "Sc": 5.44}, "method": "Learned potentials made this structure. NEP89 quenched the two films, and PET-MAD relaxed them, and then, with every mass set to 25 u, melted the middle of the stack at 5000 K, held it at 3200 K for 4.5 ps, cooled it to 1400 K in 9 ps and then to 100 K, and relaxed it. r²SCAN at 500 eV (PAW, Γ point, dipole correction) then relaxed it for up to 12 steps, towards 0.12 eV/Å. Atoms tagged 0 stayed where the potentials put them, and those tagged 2 moved as one body. The undoped stacks' and crystalline oxides' values were calculated beforehand in the DFT code, with the same PAW files. A threshold shift is the vacuum step of a blank, which is the same stack with a layer of HfO₂, less this stack's. In trials with C alone, no chain of bonds joined the silica to the hafnia in 12 of 16 cells. The shift of such a cell is that of two separate faces with the oxide between them, and not of a bonded gate stack. About half of the carbon was free CO₂.", "check_against_measurements": "This method missed its check: for six elements, differences between mean shifts were 0.32 V off, where 0.25 was allowed and predicting no change gives 0.44. That supports a large change's direction, and not its size. The other quantities are unchecked. No measured shift was compared for C. Measured with Sc alone, in other stacks: −0.05 V for a whole film of its oxide, with fixed charge taken out (Adachi et al., ECS Transactions 11(4), 157, 2007).", "limits": "There is no silicon channel, gate metal or fixed charge, and the layer was put at the interface by hand. The potentials have no explicit long-range electrostatics. PET-MAD's energies favour large dipoles more than r²SCAN's do, so it probably exaggerates differences between layers. The slab's free faces can set its gap. The melt's height is fixed by an assumed volume for each oxide, which the added thickness mostly repeats.", "note": "This is one small glass. Its step scatters from glass to glass by 0.6 to 1.2 V, depending on the layer, so only the mean of many is a prediction. A state's shares are as the DFT code divides it among the atoms, and another division would give other shares.", "zero_of_the_shifts": "The blank only adds HfO₂ to HfO₂, which should shift nothing, yet its vacuum step lies 0.26 ± 0.05 V from that of the stack with no layer, for an unknown cause. So the zero of these shifts is unsure by about that much, and those from the blank were mostly more negative than the measured ones. This layer's mean shift is negative from the blank and positive from the stack with no layer, so the calculation doesn't show which way it moves a threshold.", "threshold_shift_of_all_cells_V": {"mean": -0.112, "standard_error": 0.085, "cells": 128, "mean_from_the_stack_with_no_layer": 0.152}, "r2SCAN": {"vacuum_step_hafnia_less_silica_eV": -1.823, "slab_gap_eV": 4.225, "highest_filled_state_shares": {"Si": 0.01, "O": 0.94, "Hf": 0.02, "Sc": 0.03, "C": 0.01}, "lowest_empty_state_shares": {"Si": 0.0, "O": 0.39, "Hf": 0.6, "Sc": 0.0, "C": 0.0}, "threshold_shift_V": 0.431, "largest_force_left_eV_per_angstrom": 0.105, "dopants": {"C": {"effective_coordination_number": 2.95, "oxygen_bond_angstrom": 1.281, "share_of_its_oxygens_on_Si": 0.0, "share_of_its_oxygens_on_Hf": 0.17}, "Sc": {"effective_coordination_number": 5.03, "oxygen_bond_angstrom": 2.078, "share_of_its_oxygens_on_Si": 0.15, "share_of_its_oxygens_on_Hf": 0.69}}, "Si_O_Si_bridges": 46, "oxygens_on_one_Si": 4, "O_O_bonds": 0}, "structure_from_the_learned_potentials": {"cell_angstrom": [10.5, 10.5, 29.0], "elements": "Si O O O O O O O O O Si Si O Si O O O O O Si O O Si Si Si O O Si O O O O O Si Si Si Si O O O Si O Si O O Si O Si O O O O O O O Si Si O O Si O Si Si O O Si O O O O O Si Hf Hf O Hf Hf O O O Hf O Hf O O O O O O O O O O O Hf Hf O O O O O O O O O O O Hf O O O Hf O Hf Hf O Hf O O Hf O Hf Hf O O Hf O O Hf O O Hf Hf O Hf O O O Hf O Hf O O Hf O Sc C O O O O Sc Sc O O Sc Sc Sc O O O O C O O", "tags": "010010000000111110100001100110100011110101010110101010110010011000011110111212122212222222211122112221121221121212111212122211122111212111121221111111111111111111111", "positions_angstrom": [[1.001, 0.464, 6.237], [0.816, 9.272, 9.988], [0.733, 9.462, 5.611], [10.414, 1.648, 5.896], [2.785, 8.898, 11.862], [9.079, 9.995, 8.575], [3.467, 5.588, 7.45], [7.79, 6.24, 5.249], [2.524, 7.428, 5.624], [0.857, 7.606, 7.562], [3.625, 1.691, 6.701], [9.263, 5.832, 5.832], [7.871, 3.717, 12.222], [4.01, 9.225, 12.876], [4.469, 0.333, 12.868], [6.902, 1.222, 12.153], [6.299, 5.652, 11.878], [1.061, 4.887, 7.799], [0.893, 0.058, 12.256], [0.24, 6.236, 8.192], [2.949, 3.075, 7.188], [9.174, 3.035, 7.929], [0.988, 7.881, 5.96], [7.708, 5.112, 11.383], [2.173, 4.164, 11.294], [4.939, 6.402, 5.301], [7.831, 2.153, 5.871], [0.471, 1.487, 11.582], [0.027, 6.55, 9.727], [4.55, 7.909, 7.381], [4.868, 1.547, 10.431], [6.599, 3.22, 7.929], [0.977, 0.293, 7.843], [2.572, 4.368, 8.062], [8.096, 2.22, 11.676], [0.081, 10.417, 9.107], [10.452, 6.392, 11.325], [7.241, 9.065, 10.433], [10.41, 6.859, 5.239], [5.266, 8.402, 12.19], [3.802, 6.824, 6.416], [7.989, 2.235, 10.059], [9.294, 2.764, 6.305], [7.857, 4.761, 9.769], [5.089, 1.95, 6.033], [5.705, 8.493, 10.644], [2.634, 4.149, 9.69], [7.906, 3.385, 8.906], [1.619, 2.638, 11.697], [3.947, 0.714, 7.934], [3.352, 4.736, 12.214], [9.305, 6.053, 7.456], [0.121, 1.25, 10.019], [6.349, 5.993, 7.411], [0.878, 5.106, 11.613], [5.295, 1.47, 12.009], [7.565, 9.588, 8.905], [6.233, 4.165, 5.474], [0.43, 7.776, 12.049], [6.339, 5.727, 5.804], [6.504, 0.295, 8.679], [4.965, 0.452, 9.189], [1.223, 9.114, 11.556], [2.498, 0.951, 5.789], [7.126, 8.416, 7.886], [6.422, 2.822, 6.342], [9.533, 4.225, 5.58], [8.926, 6.115, 11.762], [5.624, 7.17, 9.704], [4.866, 4.17, 15.123], [4.66, 9.54, 9.922], [5.906, 7.376, 8.116], [2.001, 3.178, 19.574], [8.695, 10.484, 19.235], [3.435, 9.678, 20.091], [8.765, 7.019, 23.332], [10.447, 5.404, 17.852], [1.761, 8.274, 21.747], [0.306, 6.888, 19.371], [1.764, 0.299, 21.942], [3.514, 9.686, 22.231], [5.263, 8.274, 21.749], [8.15, 2.109, 16.705], [0.017, 5.87, 23.755], [3.513, 3.063, 23.702], [8.764, 5.547, 21.946], [0.014, 8.309, 23.704], [5.262, 3.023, 21.746], [7.01, 3.062, 23.702], [7.013, 8.312, 23.707], [3.515, 0.623, 23.756], [10.464, 9.614, 20.065], [7.461, 1.512, 20.162], [5.614, 6.862, 14.576], [3.514, 4.434, 22.231], [0.014, 9.684, 22.234], [4.106, 0.661, 16.309], [10.234, 6.728, 16.516], [0.014, 3.061, 23.7], [7.013, 0.622, 23.761], [1.764, 3.024, 21.746], [7.168, 9.401, 20.143], [1.61, 1.685, 18.245], [3.514, 5.872, 23.758], [3.462, 4.488, 20.198], [8.763, 8.274, 21.749], [5.266, 0.298, 21.942], [8.567, 7.3, 19.731], [8.739, 8.498, 18.224], [5.263, 5.548, 21.943], [2.105, 9.167, 17.84], [7.013, 9.684, 22.236], [7.004, 2.943, 18.088], [1.765, 7.019, 23.329], [5.238, 8.816, 19.461], [0.066, 3.952, 20.009], [3.46, 4.776, 16.493], [8.763, 0.298, 21.947], [3.699, 2.019, 19.541], [5.264, 1.769, 23.33], [6.706, 4.227, 20.184], [8.764, 1.77, 23.331], [5.263, 7.019, 23.332], [7.012, 5.873, 23.756], [5.427, 0.369, 18.678], [1.75, 8.288, 19.57], [4.812, 4.77, 17.898], [0.014, 0.622, 23.756], [1.765, 1.771, 23.329], [6.442, 1.694, 15.588], [8.683, 5.437, 18.907], [8.589, 3.345, 19.568], [7.012, 4.435, 22.231], [6.518, 7.044, 19.528], [0.015, 4.435, 22.23], [3.722, 7.206, 19.527], [9.394, 1.763, 18.557], [1.785, 4.345, 17.82], [5.031, 5.656, 19.587], [1.766, 5.549, 21.939], [4.554, 2.191, 14.944], [3.51, 8.313, 23.701], [8.763, 3.024, 21.747], [5.724, 2.248, 19.615], [1.252, 0.426, 15.665], [3.267, 0.449, 18.246], [0.019, 0.247, 15.486], [4.96, 2.742, 12.968], [9.54, 1.814, 12.268], [9.95, 9.638, 15.303], [7.85, 0.214, 17.33], [8.918, 8.113, 16.187], [5.019, 5.026, 13.185], [9.711, 3.674, 16.917], [2.849, 6.537, 16.119], [3.228, 8.428, 16.227], [0.969, 2.439, 16.556], [5.945, 10.274, 16.624], [9.802, 1.377, 15.547], [4.864, 8.706, 17.482], [3.643, 8.911, 14.379], [6.753, 8.643, 15.482], [6.646, 7.362, 15.063], [7.744, 6.712, 15.241], [2.716, 2.982, 15.676]]}, "structure_after_r2SCAN": {"cell_angstrom": [10.5, 10.5, 29.0], "elements": "Si O O O O O O O O O Si Si O Si O O O O O Si O O Si Si Si O O Si O O O O O Si Si Si Si O O O Si O Si O O Si O Si O O O O O O O Si Si O O Si O Si Si O O Si O O O O O Si Hf Hf O Hf Hf O O O Hf O Hf O O O O O O O O O O O Hf Hf O O O O O O O O O O O Hf O O O Hf O Hf Hf O Hf O O Hf O Hf Hf O O Hf O O Hf O O Hf Hf O Hf O O O Hf O Hf O O Hf O Sc C O O O O Sc Sc O O Sc Sc Sc O O O O C O O", "tags": "010010000000111110100001100110100011110101010110101010110010011000011110111212122212222222211122112221121221121212111212122211122111212111121221111111111111111111111", "positions_angstrom": [[1.001, 0.464, 6.237], [0.813, 9.228, 9.966], [0.733, 9.462, 5.611], [10.414, 1.648, 5.896], [2.757, 8.796, 11.87], [9.079, 9.995, 8.575], [3.467, 5.588, 7.45], [7.79, 6.24, 5.249], [2.524, 7.428, 5.624], [0.857, 7.606, 7.562], [3.625, 1.691, 6.701], [9.263, 5.832, 5.832], [7.845, 3.668, 12.218], [4.003, 9.196, 12.815], [4.353, 0.34, 12.728], [6.877, 1.158, 12.083], [6.203, 5.562, 11.847], [1.061, 4.887, 7.799], [0.87, -0.02, 12.235], [0.24, 6.236, 8.192], [2.949, 3.075, 7.188], [9.174, 3.035, 7.929], [0.988, 7.881, 5.96], [7.64, 5.075, 11.394], [2.063, 4.099, 11.252], [4.939, 6.402, 5.301], [7.831, 2.153, 5.871], [0.442, 1.416, 11.577], [-0.019, 6.554, 9.719], [4.55, 7.909, 7.381], [4.851, 1.555, 10.329], [6.599, 3.22, 7.929], [0.977, 0.293, 7.843], [2.572, 4.368, 8.062], [8.079, 2.181, 11.653], [0.083, 10.386, 9.094], [10.37, 6.329, 11.305], [7.253, 9.059, 10.43], [10.41, 6.859, 5.239], [5.297, 8.423, 12.183], [3.802, 6.824, 6.416], [8.0, 2.218, 10.042], [9.294, 2.764, 6.305], [7.844, 4.745, 9.782], [5.089, 1.95, 6.033], [5.724, 8.482, 10.631], [2.596, 4.101, 9.679], [7.906, 3.385, 8.906], [1.594, 2.557, 11.688], [3.947, 0.714, 7.934], [3.18, 4.729, 12.192], [9.305, 6.053, 7.456], [0.095, 1.203, 10.02], [6.349, 5.993, 7.411], [0.71, 4.972, 11.538], [5.288, 1.443, 11.88], [7.565, 9.588, 8.905], [6.233, 4.165, 5.474], [0.423, 7.692, 12.031], [6.339, 5.727, 5.804], [6.504, 0.295, 8.679], [4.963, 0.424, 9.152], [1.197, 9.036, 11.531], [2.498, 0.951, 5.789], [7.126, 8.416, 7.886], [6.422, 2.822, 6.342], [9.533, 4.225, 5.58], [8.842, 6.111, 11.775], [5.631, 7.161, 9.703], [4.427, 3.768, 14.93], [4.668, 9.531, 9.929], [5.906, 7.376, 8.116], [1.377, 2.645, 19.119], [8.057, 9.938, 18.778], [2.802, 9.116, 19.639], [8.134, 6.435, 22.869], [9.835, 4.833, 17.416], [1.13, 7.689, 21.285], [-0.306, 6.338, 18.902], [1.133, -0.285, 21.48], [2.883, 9.101, 21.769], [4.632, 7.689, 21.287], [7.613, 1.542, 16.254], [-0.614, 5.285, 23.293], [2.882, 2.478, 23.24], [8.133, 4.963, 21.483], [-0.617, 7.725, 23.242], [4.631, 2.439, 21.284], [6.379, 2.477, 23.239], [6.382, 7.728, 23.244], [2.884, 0.038, 23.293], [9.85, 9.042, 19.609], [6.813, 0.963, 19.711], [4.991, 6.547, 14.391], [2.883, 3.85, 21.768], [-0.617, 9.1, 21.771], [3.597, 0.544, 16.098], [9.677, 6.125, 16.048], [-0.617, 2.477, 23.238], [6.382, 0.038, 23.298], [1.133, 2.44, 21.284], [6.557, 8.821, 19.684], [1.009, 1.196, 17.753], [2.884, 5.288, 23.296], [2.805, 3.958, 19.756], [8.132, 7.69, 21.287], [4.635, -0.286, 21.479], [7.939, 6.745, 19.256], [8.16, 7.937, 17.756], [4.632, 4.964, 21.48], [1.52, 8.628, 17.371], [6.382, 9.1, 21.773], [6.45, 2.388, 17.623], [1.134, 6.435, 22.867], [4.618, 8.274, 19.001], [-0.551, 3.418, 19.55], [2.844, 4.318, 16.065], [8.132, -0.287, 21.484], [3.061, 1.473, 19.159], [4.633, 1.185, 22.867], [6.072, 3.674, 19.724], [8.133, 1.186, 22.868], [4.632, 6.435, 22.869], [6.381, 5.288, 23.293], [4.81, -0.192, 18.278], [1.125, 7.747, 19.097], [4.138, 4.14, 17.535], [-0.617, 0.038, 23.294], [1.134, 1.187, 22.867], [5.954, 1.182, 15.119], [8.057, 4.884, 18.441], [7.962, 2.791, 19.12], [6.381, 3.851, 21.768], [5.888, 6.497, 19.015], [-0.616, 3.851, 21.768], [3.099, 6.661, 19.031], [8.804, 1.206, 18.176], [1.187, 3.835, 17.36], [4.404, 5.111, 19.156], [1.136, 4.965, 21.477], [4.084, 1.85, 14.576], [2.879, 7.728, 23.239], [8.132, 2.439, 21.285], [5.101, 1.705, 19.124], [0.829, -0.091, 15.21], [2.658, -0.036, 17.841], [-0.404, -0.327, 15.096], [4.877, 2.709, 12.752], [9.514, 1.753, 12.271], [9.585, 9.036, 14.927], [7.215, -0.322, 16.91], [8.429, 7.568, 15.752], [4.879, 4.812, 13.098], [9.145, 3.094, 16.462], [2.308, 6.094, 15.615], [2.666, 7.957, 15.789], [0.449, 1.964, 16.033], [5.292, 9.819, 16.144], [9.323, 0.751, 15.203], [4.246, 8.227, 17.016], [3.719, 8.985, 14.363], [6.361, 8.176, 15.184], [6.124, 6.944, 14.77], [7.151, 6.178, 14.808], [2.135, 2.622, 15.101]]}, "run_times": ["melt and quench of 2 cells with the learned potential PET-MAD, 64 runs (165 atoms): 2,082 to 5,912 s each on 4 vCPUs (AMD EPYC, Intel Xeon).", "r²SCAN relaxation, 128 runs (165 atoms): 123 to 1,053 s each on 16 vCPUs (AMD EPYC, Intel Xeon).", "HSE06 single point, 4 runs (165 atoms): 531 to 640 s each on 16 vCPUs (AMD EPYC, Intel Xeon)."]}